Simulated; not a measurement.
{"formula": "Ca2La8Cr5Ti5O30", "space_group": "P-1", "property": "relaxed structure and formation energy", "method": {"name": "r²SCAN+U (U = 1 eV on Cr and 1.4 eV on Ti)", "program": "dft", "known_error": "On oxides and halides with a U in our tests, it missed measured formation enthalpies by 0.03 eV per atom and volumes by 1% on average. Its competing phases and elements may have used any of our builds. Put on one zero, their energies agreed within 0.13 meV per atom in nine of ten, but about one magnetic run in fifty ended in another state."}, "notes": ["The hull is built from a list of measured and predicted phases of these elements, in the same method. Most of those were relaxed by a learned potential and then loosely by DFT, which in a few left the potential's cell as it was.", "The energies of the metals with a U, and of O₂, F₂ and Cl₂, each have a shift that is fitted to measured formation enthalpies.", "A label such as La1 counts that element's sites, in the structure's order.", "The formation energy is relative to fcc Ca, double hcp La, Cr's fitted energy, Ti's fitted energy and O₂'s fitted energy.", "In our tests on oxides, the gap in r²SCAN with a U missed measured ones by 0.5 eV on average, and was about as often too wide as too narrow.", "r²SCAN+U can choose the wrong magnetic order, or give one to a crystal that really has none."], "caution": "Some of these results are doubtful; see the notes after them.", "structure": {"cell": {"a": 5.544, "b": 5.568, "c": 22.478, "alpha": 89.9, "beta": 97.37, "gamma": 119.9}, "sites": [["Ca", "2i", 0.0984, 0.5457, 0.6584], ["La", "2i", 0.1042, 0.0539, 0.1493], ["La", "2i", 0.2854, 0.143, 0.4471], ["La", "2i", 0.3017, 0.6529, 0.9502], ["La", "2i", 0.5028, 0.2552, 0.753], ["Cr", "1a", 0, 0, 0], ["Cr", "2i", 0.1995, 0.601, 0.8007], ["Cr", "2i", 0.4011, 0.7002, 0.0993], ["Ti", "1g", 0, 0.5, 0.5], ["Ti", "2i", 0.201, 0.0986, 0.3001], ["Ti", "2i", 0.4072, 0.205, 0.602], ["O", "2i", -0.0568, 0.2631, 0.7476], ["O", "2i", 0.0988, 0.1184, 0.6458], ["O", "2i", 0.0727, 0.8218, 0.7514], ["O", "2i", 0.1313, 0.7805, 0.0495], ["O", "2i", 0.1124, 0.4962, 0.1519], ["O", "2i", 0.2576, 0.3425, 0.0523], ["O", "2i", 0.1704, 0.8847, 0.5436], ["O", "2i", 0.2592, 0.6875, 0.4412], ["O", "2i", 0.2944, 0.4185, 0.5467], ["O", "2i", 0.3284, 0.3789, 0.8506], ["O", "2i", 0.3093, 0.0952, 0.9528], ["O", "2i", 0.4566, 0.9432, 0.8535], ["O", "2i", 0.3357, 0.4628, 0.3454], ["O", "2i", 0.4917, 0.3065, 0.2453], ["O", "2i", 0.4866, 0.029, 0.3497]], "relaxed_in": "r²SCAN+U (U = 1 eV on Cr and 1.4 eV on Ti)", "before_relaxation": {"source": "a calculated one from the Materials Project", "space_group": "P-1", "cell": {"a": 5.522, "b": 5.523, "c": 22.957, "alpha": 90.56, "beta": 96.46, "gamma": 119.31}, "sites": [["Ca", "2i", 0.0995, 0.5515, 0.6524], ["La", "2i", 0.0993, 0.0479, 0.1493], ["La", "2i", 0.2992, 0.15, 0.4478], ["La", "2i", 0.301, 0.6512, 0.95], ["La", "2i", 0.4972, 0.2523, 0.7508], ["Cr", "1a", 0, 0, 0], ["Cr", "2i", 0.199, 0.6003, 0.7992], ["Cr", "2i", 0.3994, 0.6996, 0.1002], ["Ti", "1g", 0, 0.5, 0.5], ["Ti", "2i", 0.2013, 0.0984, 0.3006], ["Ti", "2i", 0.4039, 0.2012, 0.6006], ["O", "2i", 0.0118, 0.2888, 0.7359], ["O", "2i", 0.0521, 0.0264, 0.6382], ["O", "2i", 0.0633, 0.8182, 0.7504], ["O", "2i", 0.1268, 0.7778, 0.0506], ["O", "2i", 0.158, 0.5786, 0.1649], ["O", "2i", 0.1859, 0.3075, 0.0645], ["O", "2i", 0.2158, 0.8904, 0.5369], ["O", "2i", 0.2466, 0.6242, 0.4367], ["O", "2i", 0.2635, 0.4082, 0.5486], ["O", "2i", 0.3285, 0.3772, 0.8488], ["O", "2i", 0.3577, 0.1782, 0.964], ["O", "2i", 0.3861, 0.9067, 0.8638], ["O", "2i", 0.4088, 0.4831, 0.3377], ["O", "2i", 0.445, 0.2206, 0.2368], ["O", "2i", 0.4654, 0.0183, 0.3502]]}}, "values": {"formation_energy_eV_per_atom": -3.359, "energy_above_hull_meV_per_atom": 11, "band_gap_eV": 0.42, "gap_is_direct": false, "least_direct_gap_eV": 0.72, "density_g_per_cm3": 6.06, "volume_Å3_per_atom": 11.9, "magnetic_order": "ferrimagnetic", "kind_of_order_is_decided_in_this_method": true, "net_moment_μB_per_formula_unit": 0.0, "dimensions_of_bonding": 3, "is_polar": false, "nearest_neighbours_Å": {"Ti–O": 1.93, "Cr–O": 1.96, "Ca–O": 2.37, "La–O": 2.38}, "neighbours": {"Ca": "12 O (7 at 2.37 to 2.72 and 5 at 3.08 to 3.21 Å) [distorted CaO₁₂ cuboctahedron]", "La1, La3 and La4": "9 O at 2.40 to 2.88 Å [3 more O at 3.11 to 3.17 Å]", "La2": "12 O at 2.38 to 3.20 Å [distorted LaO₁₂ cuboctahedron]", "Cr1, Cr2 and Cr3": "6 O at 1.96 to 1.99 Å [CrO₆ octahedron]", "Ti1 and Ti2": "6 O at 1.97 to 2.07 Å [TiO₆ octahedron, angles 86 to 94°]", "Ti3": "6 O at 1.93 to 2.02 Å [TiO₆ octahedron, angles 85 to 93°]", "O1 and O3": "1 Cr at 1.97 Å, 1 Ti at 2.01 Å (Cr–O–Ti 157 to 160°), 2 La (1 at 2.40 to 2.44 and 1 at 2.77 to 2.87 Å) and 1 Ca at 2.51 to 2.66 Å", "O2, O13 and O15": "2 Ti at 1.93 to 2.05 Å (152 to 158° apart), 1 Ca at 2.37 to 2.40 Å and 2 La at 2.61 to 2.88 Å", "O4 and O10": "2 Cr at 1.98 to 1.99 Å (157 to 158° apart) and 3 La (1 at 2.41 and 2 at 2.73 to 2.77 Å)", "O5, O6, O11 and O12": "2 Cr at 1.98 to 1.99 Å (160° apart) and 3 La at 2.44 to 2.83 Å", "O7": "2 Ti at 1.97 and 2.05 Å (160° apart), 3 La (1 at 2.49, 1 at 2.57 and 1 at 3.08 Å) and 1 Ca at 3.14 Å", "O8": "2 Ti at 1.97 and 2.02 Å (157° apart), 3 La (1 at 2.47, 1 at 3.10 and 1 at 3.11 Å) and 1 Ca at 2.63 Å", "O9": "2 Ti at 1.97 and 2.07 Å (153° apart), 2 La at 2.38 and 2.70 Å and 1 Ca at 3.08 Å", "O14": "1 Cr at 1.96 Å, 1 Ti at 2.02 Å (Cr–O–Ti 159°), 2 La at 2.43 and 2.66 Å and 1 Ca at 2.72 Å"}, "shortest_distances_of_other_pairs_Å": {"Ca–Cr": 3.16, "La–Ti": 3.27, "La–Cr": 3.28, "Ca–Ti": 3.31, "Ca–La": 3.81, "La–La": 3.85, "Ti–Ti": 3.85, "Cr–Cr": 3.89, "Cr–Ti": 3.91}, "lowest_mixture_of_other_formulas": [{"formula": "CaLaCrTiO6", "space_group": "Pc", "share_of_atoms": 0.4, "formation_energy_eV_per_atom": -3.325, "structure_is_from": "the Materials Project"}, {"formula": "La2Ti2O7", "space_group": "P2_1", "share_of_atoms": 0.22, "formation_energy_eV_per_atom": -3.661, "structure_is_from": "the Materials Project"}, {"formula": "LaCrO3", "space_group": "Pnma", "share_of_atoms": 0.2, "formation_energy_eV_per_atom": -3.199, "structure_is_from": "the Materials Project"}, {"formula": "La2TiO5", "space_group": "Pnma", "share_of_atoms": 0.16, "formation_energy_eV_per_atom": -3.719, "structure_is_from": "the Materials Project"}, {"formula": "Cr", "share_of_atoms": 0.02}], "energy_above_that_mixture_meV_per_atom": 11}, "notes_on_the_results": {"notes": ["DFT reaches this structure both by itself and after a learned potential has taken the relaxation's first steps. No distortion of lower symmetry was looked for, except any that an order of spins or orbitals brings, so the crystal may be unstable against one.", "The crystal's relaxation moved far from the starting structure.", "Through its 12 O, Ca shares faces with 6 La, 1 Cr and 7 Ti, and corners with 6 Ca and 6 La. Through its 9 to 12 O, each La shares faces with 0 to 3 Ca, 0 to 3 La, 0 to 2 Cr and 0 to 8 Ti, edges with 0 to 6 La, 0 to 6 Cr and 0 to 3 Ti, and corners with 0 to 3 Ca and 3 to 9 La. Through their 6 O, Cr1 and Cr3 each share faces with 2 La, edges with 6 La, and corners with 6 Cr (Cr–O–Cr 157 to 160°). Through its 6 O, Cr2 shares faces with 1 Ca and 1 La, edges with 6 La, and corners with 3 Cr (Cr–O–Cr 157 to 160°) and 3 Ti. Through its 6 O, Ti1 shares faces with 2 Ca and 6 La, and corners with 6 Ti (Ti–O–Ti 153 to 160°). Through its 6 O, Ti2 shares faces with 3 Ca and 2 La, edges with 3 La, and corners with 3 Cr and 3 Ti (Ti–O–Ti 152 to 158°). Through its 6 O, Ti3 shares faces with 3 Ca and 5 La, and corners with 6 Ti (Ti–O–Ti 152 to 160°).", "No other structure of this formula was found to lie lower.", "The lowest calculated mixture of competing phases rests on the fitted energy of Cr, with which that metal's compounds are usually off by 0.1 eV for each of its atoms, and seldom by over 0.3. Alloys and other metal-rich compounds of Cr are left out in r²SCAN+U, and one of them might lower the mixture.", "Occupations of the d shells' natural orbitals, out of 1 for each spin, with U = 1 eV on Cr and 1.4 eV on Ti: Cr1, majority 0.98 × 3, 0.30 × 2 and minority 0.24 × 2, 0.11 × 3; Cr2, majority 0.98 × 3, 0.30 × 2 and minority 0.24 × 2, 0.12, 0.11 × 2; Cr3, majority 0.98 × 3, 0.30 × 2 and minority 0.24 × 2, 0.11 × 3; Ti1, majority 0.88, 0.25, 0.21, 0.14, 0.13 and minority 0.23, 0.20, 0.11 × 2, 0.08. Other sites are left out.", "The electrons with a U may settle in several states, and this is the lowest that a search found in this cell.", "The band gap is indirect, from a point near k = (−0.63, 0.33, 0.38) to Γ. Both edges of the gap belong to the spin of the negative moments. The least direct gap within one spin lies at a point near k = (−0.5, 0.23, 0.33). Here k is in the reciprocal axes of the conventional cell."]}, "run_times": {"relaxation_and_ground_state": ["The learned potential PET-OMat, first guess at the structure, which DFT may not use (50 atoms): 12 s on 4 vCPUs (Intel Xeon).", "r²SCAN+U single point, 33 runs (50 atoms): from 60 s (30 k-points, light settings) to 21 min (16 k-points, spin-polarised) on 4 vCPUs, summing to 2.5 h.", "r²SCAN+U single point, 51 runs (spin-polarised): from 45 s (50 atoms, 16 k-points) to 14 min (100 atoms, 49 k-points) on 16 vCPUs, summing to 3.0 h.", "r²SCAN+U single point, 12 runs (spin-polarised): from 5 s (50 atoms, 16 k-points) to 15 s (100 atoms, 25 k-points, light settings) on one H100 GPU, summing to 1.8 min.", "r²SCAN+U search for the lowest filling of the orbitals, 2 runs (50 atoms, 9 k-points, spin-polarised, light settings): 30 to 37 min each on 16 vCPUs.", "r²SCAN+U search for the lowest filling of the orbitals (50 atoms, 9 k-points, spin-polarised, light settings): 88 s on 4 vCPUs (AMD EPYC 9R45).", "r²SCAN+U relaxation, 3 runs (spin-polarised): from 4.2 min (50 atoms, 36 k-points, 11 steps) to 65 min (100 atoms, 36 k-points, 23 steps) on 16 vCPUs (AMD EPYC), summing to 84 min.", "r²SCAN+U relaxation (50 atoms, 30 k-points, spin-polarised, 23 steps): 24 s on one H100 GPU.", "r²SCAN+U single point, 3 runs (spin-polarised, light settings): from 3.0 min (50 atoms, 30 k-points) to 18 min (100 atoms, 25 k-points) on 16 vCPUs, summing to 34 min.", "r²SCAN+U single point (50 atoms, 30 k-points, spin-polarised, light settings): 12 s on one H100 GPU.", "r²SCAN+U single point with band energies, 2 runs (50 atoms, 98 k-points, spin-polarised): 3.1 min (bands at 67 k-points) and 4.3 min (bands at 120 k-points) on 16 vCPUs (AMD EPYC).", "Together these used 109 vCPU-hours and 2.4 min of an H100."]}}